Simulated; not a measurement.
{"series": "Capture at the (0/-1) level of B_Si in 4H-SiC, alone and with a neighbouring defect", "what_changes": "the neighbour", "about": "These values are gathered from the members' own records, and the series may have further members that aren't given here. A pair of members is compared in the methods that have both. The methods disagree on it if two put it in opposite orders, each by more than any stated margin, and it's otherwise too close to tell if one is within that margin. Signs are counted likewise. A percentage is null where the mean size is within the margin. Agreement between methods doesn't show that they're right.", "quantities": [{"quantity": "the level above the valence band, in eV", "methods_and_checks": ["DFT, in supercells of 120 to 224 sites, with the screened hybrid HSE06, r²SCAN with 1/ε∞ of exact exchange (DD-r²SCAN), the middle-range hybrid HISS and plain r²SCAN. Each has its own band edges and its own curves, along the line between the two charges' minima. A small v is a vacancy. HSE06's levels passed their lab check, missing 55 measured ones, mostly in Si, Ge and GaN, by 0.13 eV on average (10% of the gap), while HISS's and r²SCAN's failed it. HSE06's differences within a host missed by 0.14 eV, nearly their own mean size, its only three in oxides were about 0.4 eV too shallow, and no gate oxide or silicon nitride was checked."], "members": [{"member": "B_Si", "note": "It lies on the hexagonal site of Si.", "DD-r²SCAN": 0.52, "r²SCAN": 0.04}, {"member": "B_Si–v_C", "note": "It lies on the hexagonal site of C and the quasi-cubic site of Si.", "HSE06": 2.66, "DD-r²SCAN": 2.89, "HISS": 3.1, "r²SCAN": 2.31}, {"member": "B_Si–v_Si", "note": "It lies on the hexagonal site of Si and the hexagonal site of Si. Its own record has further notes. The search for starts, in HSE06 or r²SCAN, met a state well under its own lowest B_Si–v_Si(0), at this charge or another, in which the host had rearranged further or another defect had formed. That state wasn't taken as a start.", "HSE06": 1.03, "DD-r²SCAN": 1.03, "r²SCAN": 0.63}, {"member": "B_Si–Be_Si", "note": "It lies on the hexagonal site of Si and the hexagonal site of Si.", "HSE06": 0.22, "HISS": 0.42}, {"member": "B_C–B_Si", "note": "It lies on the hexagonal site of Si and the quasi-cubic site of C.", "DD-r²SCAN": 1.49, "r²SCAN": 0.98}, {"member": "B_Si–B_Si", "note": "It lies on the hexagonal site of Si and the hexagonal site of Si.", "HSE06": 0.95, "DD-r²SCAN": 0.98, "r²SCAN": 0.58}, {"member": "B_Si–C_Si", "note": "It lies on the quasi-cubic site of Si and the quasi-cubic site of Si. Its own record has further notes.", "HSE06": 0.9, "HISS": 1.33, "r²SCAN": 0.58}, {"member": "B_Si–O_i", "note": "It lies on the hexagonal site of Si.", "HSE06": 1.02, "DD-r²SCAN": 1.31, "HISS": 1.49, "r²SCAN": 0.76}, {"member": "B_Si–Mg_Si", "note": "It lies on the quasi-cubic site of Si and the quasi-cubic site of Si. Its own record has further notes.", "HSE06": 0.69, "HISS": 0.88, "r²SCAN": 0.41}, {"member": "Al_Si–B_Si", "note": "It lies on the hexagonal site of Si and the quasi-cubic site of Si.", "DD-r²SCAN": 0.43, "HISS": 0.45, "r²SCAN": 0.19}, {"member": "B_Si–Cl_C", "note": "It lies on the hexagonal site of C and the quasi-cubic site of Si. Its own record has further notes.", "HSE06": 3.06, "DD-r²SCAN": 3.14, "HISS": 3.44, "r²SCAN": 2.57}, {"member": "B_Si–Sc_Si", "note": "It lies on the quasi-cubic site of Si and the quasi-cubic site of Si. Its own record has further notes.", "HSE06": 0.85, "DD-r²SCAN": 0.79, "HISS": 0.99, "r²SCAN": 0.31}, {"member": "B_Si–V_Si", "note": "It lies on the hexagonal site of Si and the quasi-cubic site of Si.", "HSE06": 1.52, "DD-r²SCAN": 1.66, "HISS": 1.49}, {"member": "B_Si–Ga_Si", "note": "It lies on the hexagonal site of Si and the hexagonal site of Si.", "HSE06": 0.46, "HISS": 0.65, "r²SCAN": 0.24}, {"member": "B_Si–Ge_Si", "note": "It lies on the hexagonal site of Si and the hexagonal site of Si.", "DD-r²SCAN": 0.54, "HISS": 0.7, "r²SCAN": 0.06}]}, {"quantity": "the mean of the two charges' relaxation energies, in eV", "methods_and_checks": ["DFT, in supercells of 120 to 224 sites, with the screened hybrid HSE06, r²SCAN with 1/ε∞ of exact exchange (DD-r²SCAN), the middle-range hybrid HISS and plain r²SCAN. Each has its own band edges and its own curves, along the line between the two charges' minima. A small v is a vacancy. These missed their lab check: 20 in HSE06, mostly in GaN, were too large by 0.17 eV on average (53% of their mean), as an offset and not a factor, though changes within a host were good to 28%."], "members": [{"member": "B_Si", "note": "It lies on the hexagonal site of Si. HSE06's, DD-r²SCAN's, HISS's and r²SCAN's rest on an extended curve.", "HSE06": 0.88, "HISS": 1.2}, {"member": "B_Si–v_C", "note": "It lies on the hexagonal site of C and the quasi-cubic site of Si.", "r²SCAN": 0.42}, {"member": "B_Si–v_Si", "note": "It lies on the hexagonal site of Si and the hexagonal site of Si. Its own record has further notes.", "DD-r²SCAN": 0.56, "HISS": 0.73}, {"member": "B_Si–Be_Si", "note": "It lies on the hexagonal site of Si and the hexagonal site of Si. HSE06's, DD-r²SCAN's and HISS's rest on an extended curve.", "HSE06": 0.27, "HISS": 0.57}, {"member": "B_C–B_Si", "note": "It lies on the hexagonal site of Si and the quasi-cubic site of C.", "HSE06": 0.73, "DD-r²SCAN": 0.74, "HISS": 0.86}, {"member": "B_Si–B_Si", "note": "It lies on the hexagonal site of Si and the hexagonal site of Si.", "HSE06": 0.6, "DD-r²SCAN": 0.57, "r²SCAN": 0.41}, {"member": "B_Si–C_Si", "note": "It lies on the quasi-cubic site of Si and the quasi-cubic site of Si. Its own record has further notes. HSE06's, DD-r²SCAN's, HISS's and r²SCAN's rest on an extended curve.", "HSE06": 1.07, "DD-r²SCAN": 1.11, "HISS": 1.32, "r²SCAN": 0.99}, {"member": "B_Si–O_i", "note": "It lies on the hexagonal site of Si. HSE06's, HISS's and r²SCAN's rest on an extended curve.", "HSE06": 1.36, "DD-r²SCAN": 1.32, "HISS": 1.58, "r²SCAN": 1.29}, {"member": "B_Si–Mg_Si", "note": "It lies on the quasi-cubic site of Si and the quasi-cubic site of Si. Its own record has further notes.", "DD-r²SCAN": 0.31, "r²SCAN": 0.21}, {"member": "Al_Si–B_Si", "note": "It lies on the hexagonal site of Si and the quasi-cubic site of Si.", "DD-r²SCAN": 0.22, "r²SCAN": 0.15}, {"member": "B_Si–Cl_C", "note": "It lies on the hexagonal site of C and the quasi-cubic site of Si. Its own record has further notes. HSE06's, HISS's and r²SCAN's rest on an extended curve.", "HSE06": 0.61, "DD-r²SCAN": 0.7, "HISS": 0.74, "r²SCAN": 0.61}, {"member": "B_Si–Sc_Si", "note": "It lies on the quasi-cubic site of Si and the quasi-cubic site of Si. Its own record has further notes.", "HSE06": 1.44, "DD-r²SCAN": 1.44, "HISS": 1.68}, {"member": "B_Si–V_Si", "note": "It lies on the hexagonal site of Si and the quasi-cubic site of Si."}, {"member": "B_Si–Ga_Si", "note": "It lies on the hexagonal site of Si and the hexagonal site of Si. HISS's rests on an extended curve.", "DD-r²SCAN": 0.34, "HISS": 0.53, "r²SCAN": 0.2}, {"member": "B_Si–Ge_Si", "note": "It lies on the hexagonal site of Si and the hexagonal site of Si. HSE06's, DD-r²SCAN's, HISS's and r²SCAN's rest on an extended curve.", "HSE06": 0.89, "HISS": 1.2}]}, {"quantity": "the classical barrier to capturing an electron, in eV, where the level is in the gap and the curves give one under 2.5", "methods_and_checks": ["DFT, in supercells of 120 to 224 sites, with the screened hybrid HSE06, r²SCAN with 1/ε∞ of exact exchange (DD-r²SCAN), the middle-range hybrid HISS and plain r²SCAN. Each has its own band edges and its own curves, along the line between the two charges' minima. A small v is a vacancy. These missed their lab check: half of 16 in HSE06 were 0.12 to 2.3 eV where the measured activation energy is under 0.09, so a high one doesn't show that the real capture is slow."], "members": [{"member": "B_Si", "note": "It lies on the hexagonal site of Si."}, {"member": "B_Si–v_C", "note": "It lies on the hexagonal site of C and the quasi-cubic site of Si.", "HSE06": 0.01, "DD-r²SCAN": 0.06, "HISS": 0.03, "r²SCAN": 0.0}, {"member": "B_Si–v_Si", "note": "It lies on the hexagonal site of Si and the hexagonal site of Si. Its own record has further notes. HSE06's, DD-r²SCAN's, HISS's and r²SCAN's rest on an extended curve."}, {"member": "B_Si–Be_Si", "note": "It lies on the hexagonal site of Si and the hexagonal site of Si. HSE06's is over 2.5. HISS's rests on an extended curve."}, {"member": "B_C–B_Si", "note": "It lies on the hexagonal site of Si and the quasi-cubic site of C."}, {"member": "B_Si–B_Si", "note": "It lies on the hexagonal site of Si and the hexagonal site of Si. HSE06's, DD-r²SCAN's, HISS's and r²SCAN's rest on an extended curve."}, {"member": "B_Si–C_Si", "note": "It lies on the quasi-cubic site of Si and the quasi-cubic site of Si. Its own record has further notes."}, {"member": "B_Si–O_i", "note": "It lies on the hexagonal site of Si."}, {"member": "B_Si–Mg_Si", "note": "It lies on the quasi-cubic site of Si and the quasi-cubic site of Si. Its own record has further notes. HSE06's is over 2.5."}, {"member": "Al_Si–B_Si", "note": "It lies on the hexagonal site of Si and the quasi-cubic site of Si. HSE06's is over 2.5."}, {"member": "B_Si–Cl_C", "note": "It lies on the hexagonal site of C and the quasi-cubic site of Si. Its own record has further notes.", "DD-r²SCAN": 0.03, "HISS": 0.08}, {"member": "B_Si–Sc_Si", "note": "It lies on the quasi-cubic site of Si and the quasi-cubic site of Si. Its own record has further notes. HSE06's and r²SCAN's rest on an extended curve. In DD-r²SCAN the carrier moves to other atoms on the way to the conduction band, and the curves follow it.", "HSE06": 0.0, "r²SCAN": 0.01}, {"member": "B_Si–V_Si", "note": "It lies on the hexagonal site of Si and the quasi-cubic site of Si. HSE06's, DD-r²SCAN's and HISS's rest on an extended curve."}, {"member": "B_Si–Ga_Si", "note": "It lies on the hexagonal site of Si and the hexagonal site of Si. HSE06's is over 2.5."}, {"member": "B_Si–Ge_Si", "note": "It lies on the hexagonal site of Si and the hexagonal site of Si."}]}, {"quantity": "the classical barrier to capturing a hole, in eV, where the level is in the gap and the curves give one under 2.5", "methods_and_checks": ["DFT, in supercells of 120 to 224 sites, with the screened hybrid HSE06, r²SCAN with 1/ε∞ of exact exchange (DD-r²SCAN), the middle-range hybrid HISS and plain r²SCAN. Each has its own band edges and its own curves, along the line between the two charges' minima. A small v is a vacancy. These missed their lab check: half of 16 in HSE06 were 0.12 to 2.3 eV where the measured activation energy is under 0.09, so a high one doesn't show that the real capture is slow."], "members": [{"member": "B_Si", "note": "It lies on the hexagonal site of Si. HSE06's, DD-r²SCAN's, HISS's and r²SCAN's rest on an extended curve.", "HSE06": 0.05, "DD-r²SCAN": 0.02, "HISS": 0.05, "r²SCAN": 0.06}, {"member": "B_Si–v_C", "note": "It lies on the hexagonal site of C and the quasi-cubic site of Si. HSE06's is over 2.5. r²SCAN's rests on an extended curve."}, {"member": "B_Si–v_Si", "note": "It lies on the hexagonal site of Si and the hexagonal site of Si. Its own record has further notes. HSE06's, HISS's and r²SCAN's rest on an extended curve."}, {"member": "B_Si–Be_Si", "note": "It lies on the hexagonal site of Si and the hexagonal site of Si. HSE06's, DD-r²SCAN's and HISS's rest on an extended curve.", "HSE06": 0.0, "DD-r²SCAN": 0.03, "HISS": 0.0}, {"member": "B_C–B_Si", "note": "It lies on the hexagonal site of Si and the quasi-cubic site of C. HSE06's, DD-r²SCAN's, HISS's and r²SCAN's rest on an extended curve."}, {"member": "B_Si–B_Si", "note": "It lies on the hexagonal site of Si and the hexagonal site of Si.", "r²SCAN": 0.08}, {"member": "B_Si–C_Si", "note": "It lies on the quasi-cubic site of Si and the quasi-cubic site of Si. Its own record has further notes. HSE06's, DD-r²SCAN's, HISS's and r²SCAN's rest on an extended curve.", "HSE06": 0.0, "DD-r²SCAN": 0.0, "HISS": 0.0, "r²SCAN": 0.05}, {"member": "B_Si–O_i", "note": "It lies on the hexagonal site of Si. HSE06's, DD-r²SCAN's, HISS's and r²SCAN's rest on an extended curve.", "HSE06": 0.02, "DD-r²SCAN": 0.0, "HISS": 0.01, "r²SCAN": 0.08}, {"member": "B_Si–Mg_Si", "note": "It lies on the quasi-cubic site of Si and the quasi-cubic site of Si. Its own record has further notes. r²SCAN's rests on an extended curve.", "r²SCAN": 0.07}, {"member": "Al_Si–B_Si", "note": "It lies on the hexagonal site of Si and the quasi-cubic site of Si.", "HSE06": 0.05, "DD-r²SCAN": 0.08, "HISS": 0.02, "r²SCAN": 0.0}, {"member": "B_Si–Cl_C", "note": "It lies on the hexagonal site of C and the quasi-cubic site of Si. Its own record has further notes. HSE06's is over 0.6."}, {"member": "B_Si–Sc_Si", "note": "It lies on the quasi-cubic site of Si and the quasi-cubic site of Si. Its own record has further notes.", "HSE06": 0.0, "DD-r²SCAN": 0.0, "HISS": 0.01, "r²SCAN": 0.01}, {"member": "B_Si–V_Si", "note": "It lies on the hexagonal site of Si and the quasi-cubic site of Si."}, {"member": "B_Si–Ga_Si", "note": "It lies on the hexagonal site of Si and the hexagonal site of Si. HSE06's, DD-r²SCAN's, HISS's and r²SCAN's rest on an extended curve.", "HSE06": 0.02, "DD-r²SCAN": 0.07, "HISS": 0.0, "r²SCAN": 0.01}, {"member": "B_Si–Ge_Si", "note": "It lies on the hexagonal site of Si and the hexagonal site of Si. HSE06's, DD-r²SCAN's, HISS's and r²SCAN's rest on an extended curve.", "HSE06": 0.05, "DD-r²SCAN": 0.02, "HISS": 0.05, "r²SCAN": 0.06}]}]}